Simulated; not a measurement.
{"formula": "C11H11BrN2O2", "space_group": "P2_1", "property": "electric field gradients and quadrupole couplings", "method": {"name": "r²SCAN+rVV10", "program": "dft", "known_error": "In our tests on 74 crystals, 83 quadrupole couplings of various elements lay typically 10% from the measured ones, and within 25% four times in five, though small ones can be far off."}, "notes": ["The gradients are for atoms at rest. Vzz is the tensor's principal value of largest size. A coupling is the size of eQVzz/h, for the isotope's tabulated quadrupole moment Q (Stone, IAEA, INDC(NDS)-0833, 2021). A site's number counts its element's sites in the structure's order.", "Our tests had no ²H, and no ¹⁴N in a molecule. Where water or a CH₃, NH₃ or NH₄ group turns, a measured coupling is an average, and can be far smaller."], "caution": "Some of these results are doubtful; see the notes after them.", "structure": {"cell": {"a": 5.089, "b": 16.326, "c": 6.547, "beta": 108.14}, "sites": [["C", "2a", 0.0404, 0, 0.3394], ["C", "2a", 0.1236, 0.914, 0.4051], ["C", "2a", 0.1017, 0.0436, 0.1817], ["C", "2a", 0.1258, 0.5529, 0.5762], ["C", "2a", 0.1208, 0.3542, 0.6524], ["C", "2a", 0.1557, 0.6285, 0.6916], ["C", "2a", 0.2496, 0.5441, 0.4163], ["C", "2a", 0.3082, 0.6939, 0.6502], ["C", "2a", 0.3017, 0.3574, 0.8827], ["C", "2a", 0.4004, 0.61, 0.3775], ["C", "2a", 0.4301, 0.6844, 0.4906], ["H", "2a", 0.0215, 0.1655, 0.0699], ["H", "2a", 0.0471, 0.2918, 0.6104], ["H", "2a", 0.2282, 0.911, 0.5789], ["H", "2a", 0.2243, 0.0272, 0.0799], ["H", "2a", 0.2731, 0.894, 0.3264], ["H", "2a", 0.2567, 0.3691, 0.5562], ["H", "2a", 0.2325, 0.4884, 0.3233], ["H", "2a", 0.335, 0.7502, 0.7418], ["H", "2a", 0.3853, 0.4179, 0.9341], ["H", "2a", 0.4637, 0.3113, 0.9179], ["H", "2a", 0.4449, 0.2326, 0.5448], ["O", "2a", 0.341, 0.1593, 0.8301], ["O", "2a", 0.4532, 0.0308, 0.8558], ["N", "2a", 0.016, 0.6204, 0.8369], ["N", "2a", 0.4569, 0.0997, 0.7794], ["Br", "2a", 0.0909, 0.3315, 0.0842]], "relaxed_in": "r²SCAN+rVV10", "starting_structure": "a measured one from the Crystallography Open Database"}, "values": {"sites": {"C1": {"Vzz_1e21_V_per_m2": 1.14, "asymmetry": 0.78}, "C2": {"Vzz_1e21_V_per_m2": -0.74, "asymmetry": 0.8}, "C3": {"Vzz_1e21_V_per_m2": -3.02, "asymmetry": 0.05}, "C4": {"Vzz_1e21_V_per_m2": 1.99, "asymmetry": 0.27}, "C5": {"Vzz_1e21_V_per_m2": -0.82, "asymmetry": 0.84}, "C6": {"Vzz_1e21_V_per_m2": -2.58, "asymmetry": 0.37}, "C7": {"Vzz_1e21_V_per_m2": 3.07, "asymmetry": 0.23}, "C8": {"Vzz_1e21_V_per_m2": 2.14, "asymmetry": 0.24}, "C9": {"Vzz_1e21_V_per_m2": 5.39, "asymmetry": 0.12}, "C10": {"Vzz_1e21_V_per_m2": 2.75, "asymmetry": 0.9}, "C11": {"Vzz_1e21_V_per_m2": 2.5, "asymmetry": 0.35}, "H1": {"Vzz_1e21_V_per_m2": 3.54, "asymmetry": 0.14, "isotope": "2H", "quadrupole_coupling_size_MHz": 0.245, "highest_NQR_line_MHz": 0.192}, "H2": {"Vzz_1e21_V_per_m2": 2.7, "asymmetry": 0.02, "isotope": "2H", "quadrupole_coupling_size_MHz": 0.186, "highest_NQR_line_MHz": 0.141}, "H3": {"Vzz_1e21_V_per_m2": 2.69, "asymmetry": 0.02, "isotope": "2H", "quadrupole_coupling_size_MHz": 0.186, "highest_NQR_line_MHz": 0.14}, "H4": {"Vzz_1e21_V_per_m2": 2.78, "asymmetry": 0.09, "isotope": "2H", "quadrupole_coupling_size_MHz": 0.192, "highest_NQR_line_MHz": 0.148}, "H5": {"Vzz_1e21_V_per_m2": 2.76, "asymmetry": 0.03, "isotope": "2H", "quadrupole_coupling_size_MHz": 0.191, "highest_NQR_line_MHz": 0.145}, "H6": {"Vzz_1e21_V_per_m2": 2.68, "asymmetry": 0.03, "isotope": "2H", "quadrupole_coupling_size_MHz": 0.185, "highest_NQR_line_MHz": 0.14}, "H7": {"Vzz_1e21_V_per_m2": 2.84, "asymmetry": 0.05, "isotope": "2H", "quadrupole_coupling_size_MHz": 0.196, "highest_NQR_line_MHz": 0.149}, "H8": {"Vzz_1e21_V_per_m2": 2.92, "asymmetry": 0.07, "isotope": "2H", "quadrupole_coupling_size_MHz": 0.202, "highest_NQR_line_MHz": 0.155}, "H9": {"Vzz_1e21_V_per_m2": 2.71, "asymmetry": 0.05, "isotope": "2H", "quadrupole_coupling_size_MHz": 0.188, "highest_NQR_line_MHz": 0.143}, "H10": {"Vzz_1e21_V_per_m2": 2.78, "asymmetry": 0.06, "isotope": "2H", "quadrupole_coupling_size_MHz": 0.192, "highest_NQR_line_MHz": 0.147}, "H11": {"Vzz_1e21_V_per_m2": 2.93, "asymmetry": 0.05, "isotope": "2H", "quadrupole_coupling_size_MHz": 0.203, "highest_NQR_line_MHz": 0.155}, "O1": {"Vzz_1e21_V_per_m2": -21.6, "asymmetry": 0.77, "isotope": "17O", "quadrupole_coupling_size_MHz": 13.4, "highest_NQR_line_MHz": 3.67}, "O2": {"Vzz_1e21_V_per_m2": -21.5, "asymmetry": 0.78, "isotope": "17O", "quadrupole_coupling_size_MHz": 13.3, "highest_NQR_line_MHz": 3.66}, "N1": {"Vzz_1e21_V_per_m2": -6.07, "asymmetry": 0.17, "isotope": "14N", "quadrupole_coupling_size_MHz": 3.0, "highest_NQR_line_MHz": 2.38}, "N2": {"Vzz_1e21_V_per_m2": -2.55, "asymmetry": 0.24, "isotope": "14N", "quadrupole_coupling_size_MHz": 1.26, "highest_NQR_line_MHz": 1.02}, "Br": {"Vzz_1e21_V_per_m2": 65.8, "asymmetry": 0.06, "Vzz_axis": "towards a neighbouring C", "isotope": "79Br", "quadrupole_coupling_size_MHz": 491, "highest_NQR_line_MHz": 246}}}, "ground_state": {"method": "r²SCAN+rVV10", "program": "dft", "energy_above_hull_meV_per_atom": 329, "magnetic_order": "none"}, "notes_on_the_results": {"notes": ["Among the atoms of Br, Vzz lies along 2 different directions.", "By Löwdin's projections, Br's p orbital along the axis of Vzz holds 1.28 electrons, and the two across it 1.96 each on average. These counts move charge from anions to cations, so they compare only between sites with like neighbours, and to about 0.03 electron. In our tests such counts followed large changes of a gradient, but not always those of about 10%.", "Where the asymmetry is near 1, Vzz's sign and axis say little.", "The remaining notes are on the crystal's structure and ground state.", "Its volume ends 7% smaller than in the measured structure from which it began. The calculation leaves out thermal and zero-point expansion.", "In our tests on crystals of molecules, so narrow a gap in r²SCAN+rVV10 was typically 25 to 40% narrower than HSE06's, which may itself be too narrow."]}, "run_times": {"this_property": ["r²SCAN+rVV10 single point with electric field gradients (54 atoms, 80 k-points): 44 s on 16 vCPUs (Intel Xeon).", "r²SCAN+rVV10 single point (54 atoms, 80 k-points): 64 s on 16 vCPUs (Intel Xeon).", "Together these used 29 vCPU-minutes."]}}